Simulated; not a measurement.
{"formula": "Pd2Cu5Au", "space_group": "I4/mmm", "property": "orbital make-up of the electronic states", "method": {"name": "r²SCAN, with Löwdin's projections of the states", "program": "our DFT code", "known_error": "In our tests on 61 crystals, our DFT code and VASP agreed within 0.05 eV on a centre and 1 point on a share nine times in ten, but another choice of orbitals often changes a share by 10 to 60% of itself, and typically moves a centre by 0.1 eV, or by 0.3 for an early metal's d and 0.7 for a metal's p."}, "notes": ["Our DFT code projects the states on free atoms' orbitals, made orthogonal by Löwdin's method, and our own script averages over energy, so counts and shares are approximate.", "A shell's centre is the mean energy of the middle 80% of its filled states, over all its element's atoms, and its marks are the means around their 10% and 90% points. Its count includes its share of the bonds, so a formally empty shell has one too.", "Energies are from the Fermi level, and states are counted down to −12 eV. A shell may have gaps between its marks, so its centre is a mean and needn't be a level. Weight in a distant band can pull a mark far out, and the centre too.", "Densities of states are of both spins, and are converged to about 5%, except beside narrow peaks and in dips. Those at the Fermi level are averaged over about 0.1 eV, so beside a steep edge they take in its tail.", "These states are calculated without spin–orbit coupling, which would split Au 5d."], "caution": "Some of these results are doubtful; see the notes after them.", "values": {"filled_shells": {"Pd 4d": {"electrons_per_atom": 9.5, "centre_eV": -2.77, "lower_mark_eV": -5.0, "upper_mark_eV": -1.0}, "Cu 3d": {"electrons_per_atom": 9.8, "centre_eV": -2.37, "lower_mark_eV": -4.0, "upper_mark_eV": -1.2}, "Au 5d": {"electrons_per_atom": 9.7, "centre_eV": -4.97, "lower_mark_eV": -6.1, "upper_mark_eV": -1.9}}, "states_at_the_fermi_level_per_eV_per_atom": 0.29, "mean_states_per_eV_per_atom_in_ranges_from_the_fermi_level": {"−1.5 to 0 eV": 1.42, "−0.3 to 0 eV": 0.32, "0 to 0.3 eV": 0.27, "0 to 1.5 eV": 0.24}, "shares_at_the_fermi_level_percent": {"Cu 3d": 27, "Pd 4d": 15, "Au 5d": 4, "the rest": 54}, "states_at_the_fermi_level_per_eV_per_atom_of_its_element": {"Pd 4d": 0.17, "Cu 3d": 0.12, "Au 5d": 0.098}}, "structure": {"cell": {"a": 5.454, "c": 7.103}, "sites": [["Pd", "4c", 0, 0.5, 0], ["Cu", "2a", 0, 0, 0], ["Cu", "8f", 0.25, 0.25, 0.25], ["Au", "2b", 0, 0, 0.5]], "relaxed_in": "r²SCAN", "starting_structure": "a calculated one from the Alexandria database"}, "ground_state": {"method": "r²SCAN", "program": "our DFT code", "energy_above_hull_meV_per_atom": 26, "magnetic_order": "none"}, "notes_on_the_results": {"notes": ["Within 1.5 eV of the Fermi level the density of states, per eV and atom and averaged over about 0.1 eV, is highest (3.40) at −1.45 eV. Within 1.5 eV of the Fermi level it is lowest (0.18) at +0.85 eV.", "The rest of the states lies in shells that aren't named, such as most elements' outer s, or in no orbital, as between the atoms. At the Fermi level it is so large that the named shells are a poor description. Most metals' empty p shells aren't projected on, so their neighbours' counts and shares take in part of that weight."]}, "run_times": {"this_property": ["Our DFT code, r²SCAN single point with density of states (8 atoms, 9×9×9 k-mesh, 17×17×17 k-mesh for the density of states): 20 s on 16 vCPUs (AMD EPYC)."]}}